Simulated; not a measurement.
{"material": "amorphous B₅₄Al₂₈Mg₁₃Si₅ oxynitride with 25% N", "family": "silicate glasses and oxynitrides", "design": {"base": "B", "second": "Al", "second_percent": 28, "third": "Si", "third_percent": 5, "fourth": "Mg", "fourth_percent": 13, "nitrogen": 25}, "nominal_atomic_percent": {"Al": 12.19, "B": 23.5, "Mg": 5.66, "N": 14.12, "O": 42.36, "Si": 2.18}, "method": "One cell of this glass, which learned potentials quenched from the melt and DFT then relaxed. One cell's values scatter about the glass's. Springs kept the hot anions from pairing. So fast a quench leaves more disorder than a real glass has, and the composition may really crystallise or unmix. VASP then calculated the cells in r²SCAN+rVV10 at one k-point, without spin. A cell counts as relaxed if no force is over 0.15 eV/Å. A learned potential proposes how the ions follow a strain or a field, and directions in which it slides are pinned. That can leave one cell's modulus a fifth too high. The moduli are Voigt's averages, an upper bound. Neighbours are counted within 1.32 times the cation's usual distance to its three nearest anions, and their means are over the cations. The mean bond length averages each kind of bond's median. The formation energy is from the elements' crystals and molecules, whose runs had their own cutoff and k-meshes, with no correction. The electrons' responses are plain r²SCAN's. The spectrum is of independent electrons on a finer mesh, with the empty bands raised by HSE06's shift. Tauc's line is fitted where α is 30,000 to 200,000 per cm, and no gap is given where it ends well below the cells' lowest transitions. The index is at 633 nm, from ε∞ in a finite field, with that spectrum's dispersion.", "check_against_measurements": {"summary": "Against measurements on dense films and bulk glasses of oxides and oxynitrides, this method's mean error, and its root-mean-square error in a change, were: density 1% low and 5% (45 cases); Young's modulus 18% low and 21% (29 cases); index 1% high and 3% (34 cases); dielectric constant κ 3% low and 37% (76 cases); Tauc gap 13% low and 23% (31 cases, and 1 with no value). Over amorphous materials of all sorts, they were 1% high and 2% for 50 bond lengths, and 1% high and 13% for 53 coordination numbers. No formation energy or thermal conductivity was compared.", "properties": {"density": {"bar": "met", "least_change_taken_as_resolved": "12%"}, "Young's modulus": {"bar": "missed, with an error in a change of 21% (23% among films), against a bar of 11% and 64% for predicting no change", "least_change_taken_as_resolved": "26%"}, "refractive index": {"bar": "missed, with an error in a change of 4.1% among films, against a bar of 3.5% and 19% for predicting no change", "least_change_taken_as_resolved": "7%"}, "dielectric constant κ": {"bar": "missed, with an error in a change of 37% (45% among films), against a bar of 15% and 90% for predicting no change", "least_change_taken_as_resolved": "57%"}, "Tauc gap": {"bar": "missed, with an error in a change of 23%, against a bar of 9% and 39% for predicting no change", "least_change_taken_as_resolved": "26%"}, "mean bond length": {"bar": "missed, with an error in a change of 2.7% among films, against a bar of 2% and 22% for predicting no change", "least_change_taken_as_resolved": "4%"}, "mean coordination number": {"bar": "missed, with an error in a change of 13% (15% among films), against a bar of 10% and 69% for predicting no change", "least_change_taken_as_resolved": "17%"}}}, "atoms_in_the_cell": {"Al": 12, "B": 24, "Mg": 6, "N": 14, "O": 43, "Si": 2}, "density_g_per_cm3": 2.641, "youngs_modulus_gpa": 108.239, "mean_coordination": 3.682, "mean_bond_length_angstrom": 1.669, "formation_energy_ev_per_atom": -2.323, "bulk_modulus_gpa": 91.453, "shear_modulus_gpa": 41.543, "failures": [], "structure_from_the_learned_potential": {"cubic_cell_side_angstrom": 10.202, "positions_angstrom": {"Al": [[9.736, 7.712, 3.211], [4.522, 2.869, 7.582], [2.352, 8.654, 4.641], [9.539, 5.715, 5.251], [3.673, 8.144, 0.104], [7.925, 3.084, 1.11], [6.668, 9.076, 6.537], [3.022, 2.513, 0.857], [4.526, 6.893, 2.587], [4.542, 9.938, 2.623], [7.933, 8.657, 8.893], [0.511, 2.312, 1.796]], "B": [[7.62, 0.253, 0.482], [7.273, 6.501, 2.04], [3.077, 5.52, 0.623], [0.027, 7.046, 8.772], [4.641, 1.288, 9.104], [4.048, 7.881, 6.632], [7.683, 6.572, 7.112], [2.049, 3.681, 3.692], [9.179, 0.5, 7.101], [0.674, 2.124, 7.749], [4.584, 4.194, 2.238], [6.718, 2.347, 9.534], [1.916, 6.974, 7.174], [5.533, 7.249, 8.17], [9.402, 9.532, 2.01], [7.768, 3.745, 3.809], [1.923, 6.272, 3.855], [8.205, 2.129, 5.68], [4.295, 0.03, 7.381], [2.447, 0.307, 0.733], [0.682, 3.501, 5.767], [4.345, 3.57, 4.653], [3.837, 5.585, 7.693], [7.221, 9.54, 3.662]], "Mg": [[8.851, 4.106, 8.125], [9.222, 5.531, 0.83], [0.433, 10.023, 9.736], [6.796, 4.222, 6.026], [2.619, 1.157, 5.221], [5.788, 5.203, 9.93]], "N": [[10.158, 0.936, 8.028], [8.738, 9.401, 3.357], [4.223, 5.415, 1.509], [2.391, 5.657, 7.708], [10.192, 5.678, 9.226], [4.808, 9.116, 6.664], [1.45, 1.305, 0.617], [4.654, 6.66, 7.16], [5.813, 1.952, 8.543], [0.603, 6.703, 4.27], [2.662, 7.842, 6.289], [7.248, 1.585, 0.422], [6.894, 7.639, 7.769], [9.032, 0.96, 5.689]], "O": [[5.068, 7.345, 9.441], [0.281, 8.722, 1.943], [4.504, 4.541, 8.32], [1.008, 9.877, 4.749], [0.751, 3.246, 8.59], [3.631, 0.691, 1.401], [8.635, 6.898, 6.216], [2.918, 7.262, 3.576], [2.633, 6.716, 0.219], [3.848, 1.231, 6.824], [2.4, 4.397, 0.042], [7.396, 5.311, 7.502], [4.364, 8.408, 1.711], [0.807, 3.535, 4.425], [2.347, 9.331, 0.02], [8.122, 4.814, 4.604], [7.414, 3.867, 2.536], [3.139, 2.924, 4.483], [7.972, 2.833, 6.802], [7.234, 3.695, 9.688], [8.982, 0.026, 0.924], [7.234, 6.022, 0.753], [1.973, 3.138, 2.373], [7.599, 2.531, 4.475], [4.946, 3.55, 5.899], [8.64, 6.62, 2.431], [4.395, 10.161, 8.787], [6.312, 10.038, 2.799], [4.581, 3.053, 1.562], [3.507, 9.908, 4.072], [2.435, 5.049, 3.712], [0.766, 7.495, 7.704], [6.937, 9.122, 4.89], [9.498, 8.073, 9.371], [9.609, 3.531, 1.118], [1.216, 2.4, 6.453], [7.02, 9.392, 10.129], [6.263, 6.822, 2.877], [3.613, 2.17, 9.324], [10.181, 4.488, 6.394], [4.924, 4.269, 3.623], [8.12, 9.833, 7.492], [10.002, 1.44, 3.124]], "Si": [[1.405, 4.77, 8.9], [9.791, 0.363, 4.285]]}}, "structure_relaxed_by_dft": {"cubic_cell_side_angstrom": 10.162, "positions_angstrom": {"Al": [[9.718, 7.684, 3.219], [4.48, 2.83, 7.581], [2.381, 8.654, 4.615], [9.495, 5.667, 5.235], [3.653, 8.126, 0.063], [7.894, 3.093, 1.114], [6.674, 9.054, 6.506], [3.001, 2.519, 0.836], [4.5, 6.896, 2.569], [4.55, 9.926, 2.566], [7.879, 8.639, 8.884], [0.5, 2.331, 1.79]], "B": [[7.543, 0.241, 0.526], [7.24, 6.498, 2.041], [3.078, 5.499, 0.632], [0.033, 7.023, 8.742], [4.578, 1.239, 9.093], [4.061, 7.817, 6.56], [7.684, 6.573, 7.096], [2.057, 3.677, 3.68], [9.152, 0.509, 7.078], [0.706, 2.103, 7.728], [4.594, 4.171, 2.225], [6.678, 2.311, 9.526], [1.916, 6.956, 7.135], [5.503, 7.211, 8.077], [9.384, 9.491, 2.006], [7.689, 3.739, 3.804], [1.926, 6.249, 3.852], [8.125, 2.119, 5.661], [4.266, 10.154, 7.343], [2.411, 0.306, 0.723], [0.682, 3.481, 5.756], [4.34, 3.532, 4.64], [3.838, 5.536, 7.617], [7.212, 9.509, 3.636]], "Mg": [[8.8, 4.054, 8.115], [9.194, 5.546, 0.824], [0.419, 9.963, 9.708], [6.726, 4.25, 6.061], [2.616, 1.151, 5.202], [5.79, 5.198, 9.856]], "N": [[10.133, 0.926, 8.006], [8.723, 9.374, 3.353], [4.22, 5.399, 1.516], [2.393, 5.625, 7.649], [0.002, 5.655, 9.185], [4.816, 9.049, 6.642], [1.422, 1.301, 0.629], [4.674, 6.578, 7.043], [5.756, 1.903, 8.567], [0.605, 6.646, 4.259], [2.663, 7.827, 6.258], [7.202, 1.582, 0.478], [6.87, 7.622, 7.733], [8.996, 0.977, 5.673]], "O": [[5.001, 7.279, 9.343], [0.314, 8.686, 1.948], [4.498, 4.508, 8.288], [1.027, 9.866, 4.724], [0.774, 3.228, 8.564], [3.625, 0.703, 1.35], [8.628, 6.886, 6.184], [2.911, 7.259, 3.557], [2.613, 6.694, 0.238], [3.832, 1.193, 6.788], [2.409, 4.369, 0.041], [7.401, 5.316, 7.517], [4.357, 8.394, 1.666], [0.803, 3.561, 4.414], [2.306, 9.288, 0.008], [8.055, 4.796, 4.619], [7.363, 3.889, 2.525], [3.127, 2.898, 4.457], [7.874, 2.812, 6.791], [7.211, 3.67, 9.643], [8.923, 10.145, 0.915], [7.203, 6.034, 0.743], [1.968, 3.147, 2.357], [7.519, 2.512, 4.451], [4.915, 3.502, 5.9], [8.604, 6.612, 2.441], [4.337, 10.067, 8.758], [6.318, 10.025, 2.761], [4.576, 3.038, 1.528], [3.528, 9.898, 4.028], [2.474, 5.038, 3.721], [0.785, 7.494, 7.691], [6.907, 9.081, 4.858], [9.443, 8.036, 9.344], [9.575, 3.552, 1.116], [1.255, 2.386, 6.428], [6.933, 9.355, 10.109], [6.228, 6.818, 2.883], [3.532, 2.132, 9.247], [10.105, 4.436, 6.396], [4.941, 4.213, 3.617], [8.078, 9.816, 7.478], [9.952, 1.467, 3.115]], "Si": [[1.416, 4.753, 8.86], [9.757, 0.383, 4.272]]}}, "run_times": ["melt and quench on the learned potential PET-MAD-S 1.6 (with VASP's single points, to correct its pressure), 6 runs (99 to 101 atoms): 3,259 to 6,278 s each on 4 vCPUs (AMD EPYC, Intel Xeon).", "r²SCAN+rVV10 relaxation in VASP, 6 runs (99 to 101 atoms): 287 to 487 s each on 16 vCPUs (AMD EPYC, Intel Xeon).", "r²SCAN response to a field in VASP, 4 runs (99 to 101 atoms): 779 to 945 s each on 16 vCPUs (AMD EPYC).", "r²SCAN+rVV10 force constants in VASP, 4 runs (99 to 101 atoms): 379 to 847 s each on 16 vCPUs (AMD EPYC, Intel Xeon).", "r²SCAN+rVV10 elastic constants in VASP, 6 runs (99 to 101 atoms): 561 to 935 s each on 16 vCPUs (AMD EPYC, Intel Xeon).", "HSE06 levels in VASP, 4 runs (99 to 101 atoms): 73 to 142 s each on 16 vCPUs (AMD EPYC, Intel Xeon).", "r²SCAN optical spectrum in VASP, 4 runs (99 to 101 atoms): 317 to 605 s each on 16 vCPUs (AMD EPYC, Intel Xeon)."]}